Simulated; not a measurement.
{"formula": "La2SiO5", "space_group": "P2_1/c", "property": "shifts of the vibrations at Γ with pressure", "method": {"name": "harmonic modes at Γ, from force constants by perturbation theory in r²SCAN, in cells with 2% less and more volume, with the shape and atoms relaxed", "program": "The DFT code, with our own scripts for the modes and their slopes", "known_error": "In our tests on 14 insulators without moments, half of 62 measured slopes, all under 10 cm⁻¹ per GPa, were met within 0.4, and nine in ten within 1.1."}, "notes": ["A Grüneisen parameter is −d ln ν/d ln V, and a slope is that times the frequency over the bulk modulus, both at zero pressure and 0 K.", "In our tests, two codes' Grüneisen parameters differed by up to 0.15 for lines above 170 cm⁻¹, and mostly by up to 0.4 for those from 90 to 150, and none under 90 was compared. For a line near 90 cm⁻¹ that pressure softens fast, they were −5.9 and −4.4.", "Polar modes are taken at their transverse frequencies.", "The cell's angles change too, so the axes' changes needn't add up to the volume's.", "The remaining notes are on the crystal's structure and ground state.", "The gap in r²SCAN is typically 20 to 30% too narrow, by our tests."], "caution": "Some of these results are doubtful; see the notes after them.", "structure": {"cell": {"a": 9.307, "b": 7.591, "c": 7.023, "beta": 108.86}, "sites": [["La", "4e", 0.0106, 0.125, 0.233], ["La", "4e", 0.3895, 0.1566, 0.0947], ["Si", "4e", 0.299, 0.5755, 0.0421], ["O", "4e", 0.112, 0.1269, 0.9531], ["O", "4e", 0.1207, 0.6313, 0.9944], ["O", "4e", 0.2916, 0.0725, 0.3674], ["O", "4e", 0.3656, 0.0372, 0.7515], ["O", "4e", 0.4087, 0.7412, 0.0529]], "relaxed_in": "r²SCAN", "starting_structure": "a calculated one from the Materials Project"}, "values": {"highest_mode_slope_cm-1_per_GPa": 2.4, "highest_mode_gruneisen_parameter": 0.21, "least_gruneisen_parameter_of_modes_from_50_cm-1": null, "modes": [{"frequency_cm-1": 83, "symmetry": "Bg", "allowed_in": "Raman", "gruneisen_parameter": -0.8, "slope_cm-1_per_GPa": -0.8, "kinetic_energy_and_motion": "La 77%, O 19%"}, {"frequency_cm-1": 88, "symmetry": "Au", "allowed_in": "infrared", "gruneisen_parameter": 0.5, "slope_cm-1_per_GPa": 0.5, "kinetic_energy_and_motion": "La 91%"}, {"frequency_cm-1": 89, "symmetry": "Ag", "allowed_in": "Raman", "gruneisen_parameter": 0.7, "slope_cm-1_per_GPa": 0.7, "kinetic_energy_and_motion": "La 86%"}, {"frequency_cm-1": 90, "symmetry": "Bu", "allowed_in": "infrared", "gruneisen_parameter": 1.4, "slope_cm-1_per_GPa": 1.4, "kinetic_energy_and_motion": "La 90%"}, {"frequency_cm-1": 93, "symmetry": "Ag", "allowed_in": "Raman", "gruneisen_parameter": 1.1, "slope_cm-1_per_GPa": 1.2, "kinetic_energy_and_motion": "La 87%"}, {"frequency_cm-1": 98, "symmetry": "Au", "allowed_in": "infrared", "gruneisen_parameter": -0.4, "slope_cm-1_per_GPa": -0.5, "kinetic_energy_and_motion": "La 91%"}, {"frequency_cm-1": 103, "symmetry": "Ag", "allowed_in": "Raman", "gruneisen_parameter": -0.3, "slope_cm-1_per_GPa": -0.4, "kinetic_energy_and_motion": "La 92%"}, {"frequency_cm-1": 103, "symmetry": "Bg", "allowed_in": "Raman", "gruneisen_parameter": 1.3, "slope_cm-1_per_GPa": 1.6, "kinetic_energy_and_motion": "La 96%"}, {"frequency_cm-1": 105, "symmetry": "Ag", "allowed_in": "Raman", "gruneisen_parameter": 0.3, "slope_cm-1_per_GPa": 0.3, "kinetic_energy_and_motion": "La 91%"}, {"frequency_cm-1": 111, "symmetry": "Bu", "allowed_in": "infrared", "gruneisen_parameter": 0.5, "slope_cm-1_per_GPa": 0.6, "kinetic_energy_and_motion": "La 94%"}, {"frequency_cm-1": 115, "symmetry": "Au", "allowed_in": "infrared", "gruneisen_parameter": 0.9, "slope_cm-1_per_GPa": 1.1, "kinetic_energy_and_motion": "La 94%"}, {"frequency_cm-1": 136, "symmetry": "Bg", "allowed_in": "Raman", "gruneisen_parameter": 0.5, "slope_cm-1_per_GPa": 0.7, "kinetic_energy_and_motion": "La 86%"}, {"frequency_cm-1": 138, "symmetry": "Ag", "allowed_in": "Raman", "gruneisen_parameter": 0.8, "slope_cm-1_per_GPa": 1.3, "kinetic_energy_and_motion": "La 94%"}, {"frequency_cm-1": 141, "symmetry": "Au", "allowed_in": "infrared", "gruneisen_parameter": 0.2, "slope_cm-1_per_GPa": 0.3, "kinetic_energy_and_motion": "La 74%, O 19%"}, {"frequency_cm-1": 147, "symmetry": "Ag", "allowed_in": "Raman", "gruneisen_parameter": 2.1, "slope_cm-1_per_GPa": 3.5, "kinetic_energy_and_motion": "La 66%, O 27%"}, {"frequency_cm-1": 148, "symmetry": "Bg", "allowed_in": "Raman", "gruneisen_parameter": -0.6, "slope_cm-1_per_GPa": -1.0, "kinetic_energy_and_motion": "O 73%, La 18%"}, {"frequency_cm-1": 151, "symmetry": "Au", "allowed_in": "infrared", "gruneisen_parameter": 0.2, "slope_cm-1_per_GPa": 0.4, "kinetic_energy_and_motion": "La 62%, O 32%"}, {"frequency_cm-1": 152, "symmetry": "Bu", "allowed_in": "infrared", "gruneisen_parameter": null, "slope_cm-1_per_GPa": null, "kinetic_energy_and_motion": "O 67%, La 27%"}, {"frequency_cm-1": 157, "symmetry": "Ag", "allowed_in": "Raman", "gruneisen_parameter": null, "slope_cm-1_per_GPa": null, "kinetic_energy_and_motion": "O 60%, La 35%"}, {"frequency_cm-1": 164, "symmetry": "Bg", "allowed_in": "Raman", "gruneisen_parameter": -0.1, "slope_cm-1_per_GPa": -0.1, "kinetic_energy_and_motion": "O 47%, La 46%"}, {"frequency_cm-1": 168, "symmetry": "Au", "allowed_in": "infrared", "gruneisen_parameter": 0.3, "slope_cm-1_per_GPa": 0.6, "kinetic_energy_and_motion": "La 50%, O 42%"}, {"frequency_cm-1": 170, "symmetry": "Bg", "allowed_in": "Raman", "gruneisen_parameter": 1.19, "slope_cm-1_per_GPa": 2.3, "kinetic_energy_and_motion": "La 70%, O 18%"}, {"frequency_cm-1": 174, "symmetry": "Bu", "allowed_in": "infrared", "gruneisen_parameter": 0.97, "slope_cm-1_per_GPa": 1.9, "kinetic_energy_and_motion": "La 70%, O 29%"}, {"frequency_cm-1": 177, "symmetry": "Au", "allowed_in": "infrared", "gruneisen_parameter": 0.45, "slope_cm-1_per_GPa": 0.9, "kinetic_energy_and_motion": "O 77%, Si 18%"}, {"frequency_cm-1": 183, "symmetry": "Bu", "allowed_in": "infrared", "gruneisen_parameter": 1.21, "slope_cm-1_per_GPa": 2.5, "kinetic_energy_and_motion": "La 73%, O 21%"}, {"frequency_cm-1": 183, "symmetry": "Bg", "allowed_in": "Raman", "gruneisen_parameter": 1.73, "slope_cm-1_per_GPa": 3.6, "kinetic_energy_and_motion": "La 53%, O 41%"}, {"frequency_cm-1": 189, "symmetry": "Bu", "allowed_in": "infrared", "gruneisen_parameter": 2.11, "slope_cm-1_per_GPa": 4.5, "kinetic_energy_and_motion": "O 64%, La 25%; stretches La–O"}, {"frequency_cm-1": 189, "symmetry": "Ag", "allowed_in": "Raman", "gruneisen_parameter": 1.35, "slope_cm-1_per_GPa": 2.9, "kinetic_energy_and_motion": "O 66%, La 18%, Si 17%"}, {"frequency_cm-1": 198, "symmetry": "Bg", "allowed_in": "Raman", "gruneisen_parameter": 0.07, "slope_cm-1_per_GPa": 0.2, "kinetic_energy_and_motion": "O 65%, La 31%"}, {"frequency_cm-1": 210, "symmetry": "Ag", "allowed_in": "Raman", "gruneisen_parameter": 1.96, "slope_cm-1_per_GPa": 4.7, "kinetic_energy_and_motion": "O 79%, La 15%; stretches La–O"}, {"frequency_cm-1": 210, "symmetry": "Au", "allowed_in": "infrared", "gruneisen_parameter": 1.77, "slope_cm-1_per_GPa": 4.2, "kinetic_energy_and_motion": "O 65%, La 26%; stretches La–O"}, {"frequency_cm-1": 211, "symmetry": "Bg", "allowed_in": "Raman", "gruneisen_parameter": 1.55, "slope_cm-1_per_GPa": 3.7, "kinetic_energy_and_motion": "La 48%, O 40%"}, {"frequency_cm-1": 216, "symmetry": "Bu", "allowed_in": "infrared", "gruneisen_parameter": 1.43, "slope_cm-1_per_GPa": 3.5, "kinetic_energy_and_motion": "O 60%, La 30%; stretches La–O"}, {"frequency_cm-1": 222, "symmetry": "Au", "allowed_in": "infrared", "gruneisen_parameter": 2.29, "slope_cm-1_per_GPa": 5.8, "kinetic_energy_and_motion": "O 76%; stretches La–O"}, {"frequency_cm-1": 223, "symmetry": "Ag", "allowed_in": "Raman", "gruneisen_parameter": 0.71, "slope_cm-1_per_GPa": 1.8, "kinetic_energy_and_motion": "O 81%; turns SiO₄ groups"}, {"frequency_cm-1": 227, "symmetry": "Bu", "allowed_in": "infrared", "gruneisen_parameter": 2.3, "slope_cm-1_per_GPa": 6.0, "kinetic_energy_and_motion": "O 71%, La 23%; stretches La–O"}, {"frequency_cm-1": 237, "symmetry": "Au", "allowed_in": "infrared", "gruneisen_parameter": 0.8, "slope_cm-1_per_GPa": 2.2, "kinetic_energy_and_motion": "O 94%; turns SiO₄ groups"}, {"frequency_cm-1": 237, "symmetry": "Bg", "allowed_in": "Raman", "gruneisen_parameter": 1.28, "slope_cm-1_per_GPa": 3.5, "kinetic_energy_and_motion": "O 65%, La 30%"}, {"frequency_cm-1": 239, "symmetry": "Ag", "allowed_in": "Raman", "gruneisen_parameter": 1.66, "slope_cm-1_per_GPa": 4.5, "kinetic_energy_and_motion": "O 88%; turns SiO₄ groups"}, {"frequency_cm-1": 242, "symmetry": "Bg", "allowed_in": "Raman", "gruneisen_parameter": 1.04, "slope_cm-1_per_GPa": 2.9, "kinetic_energy_and_motion": "O 62%, La 25%"}, {"frequency_cm-1": 244, "symmetry": "Bu", "allowed_in": "infrared", "gruneisen_parameter": 1.73, "slope_cm-1_per_GPa": 4.8, "kinetic_energy_and_motion": "O 81%, Si 16%; stretches La–O"}, {"frequency_cm-1": 255, "symmetry": "Bu", "allowed_in": "infrared", "gruneisen_parameter": 0.34, "slope_cm-1_per_GPa": 1.0, "kinetic_energy_and_motion": "O 90%; turns SiO₄ groups"}, {"frequency_cm-1": 259, "symmetry": "Bg", "allowed_in": "Raman", "gruneisen_parameter": 0.52, "slope_cm-1_per_GPa": 1.5, "kinetic_energy_and_motion": "O 80%"}, {"frequency_cm-1": 259, "symmetry": "Au", "allowed_in": "infrared", "gruneisen_parameter": 0.35, "slope_cm-1_per_GPa": 1.0, "kinetic_energy_and_motion": "O 85%; stretches La–O"}, {"frequency_cm-1": 265, "symmetry": "Ag", "allowed_in": "Raman", "gruneisen_parameter": 1.27, "slope_cm-1_per_GPa": 3.8, "kinetic_energy_and_motion": "O 78%, Si 21%; shifts SiO₄ groups"}, {"frequency_cm-1": 292, "symmetry": "Au", "allowed_in": "infrared", "gruneisen_parameter": 1.66, "slope_cm-1_per_GPa": 5.5, "kinetic_energy_and_motion": "O 94%; stretches La–O"}, {"frequency_cm-1": 299, "symmetry": "Ag", "allowed_in": "Raman", "gruneisen_parameter": 1.25, "slope_cm-1_per_GPa": 4.2, "kinetic_energy_and_motion": "O 90%; stretches La–O"}, {"frequency_cm-1": 304, "symmetry": "Au", "allowed_in": "infrared", "gruneisen_parameter": 1.47, "slope_cm-1_per_GPa": 5.1, "kinetic_energy_and_motion": "O 98%; stretches La–O"}, {"frequency_cm-1": 313, "symmetry": "Bu", "allowed_in": "infrared", "gruneisen_parameter": 1.01, "slope_cm-1_per_GPa": 3.6, "kinetic_energy_and_motion": "O 94%; stretches La–O"}, {"frequency_cm-1": 321, "symmetry": "Bg", "allowed_in": "Raman", "gruneisen_parameter": 1.2, "slope_cm-1_per_GPa": 4.4, "kinetic_energy_and_motion": "O 96%; stretches La–O"}, {"frequency_cm-1": 323, "symmetry": "Bg", "allowed_in": "Raman", "gruneisen_parameter": 1.48, "slope_cm-1_per_GPa": 5.5, "kinetic_energy_and_motion": "O 96%; stretches La–O"}, {"frequency_cm-1": 333, "symmetry": "Bu", "allowed_in": "infrared", "gruneisen_parameter": 0.51, "slope_cm-1_per_GPa": 1.9, "kinetic_energy_and_motion": "O 97%; bends SiO₄ groups"}, {"frequency_cm-1": 337, "symmetry": "Ag", "allowed_in": "Raman", "gruneisen_parameter": 1.03, "slope_cm-1_per_GPa": 3.9, "kinetic_energy_and_motion": "O 99%; stretches La–O"}, {"frequency_cm-1": 352, "symmetry": "Bu", "allowed_in": "infrared", "gruneisen_parameter": 0.83, "slope_cm-1_per_GPa": 3.3, "kinetic_energy_and_motion": "O 92%; stretches La–O"}, {"frequency_cm-1": 365, "symmetry": "Ag", "allowed_in": "Raman", "gruneisen_parameter": 0.24, "slope_cm-1_per_GPa": 1.0, "kinetic_energy_and_motion": "O 99%; bends SiO₄ groups"}, {"frequency_cm-1": 367, "symmetry": "Bg", "allowed_in": "Raman", "gruneisen_parameter": 0.36, "slope_cm-1_per_GPa": 1.5, "kinetic_energy_and_motion": "O 97%; bends SiO₄ groups"}, {"frequency_cm-1": 378, "symmetry": "Ag", "allowed_in": "Raman", "gruneisen_parameter": 0.24, "slope_cm-1_per_GPa": 1.0, "kinetic_energy_and_motion": "O 98%; bends SiO₄ groups"}, {"frequency_cm-1": 381, "symmetry": "Au", "allowed_in": "infrared", "gruneisen_parameter": 0.78, "slope_cm-1_per_GPa": 3.4, "kinetic_energy_and_motion": "O 95%; stretches La–O"}, {"frequency_cm-1": 407, "symmetry": "Bu", "allowed_in": "infrared", "gruneisen_parameter": 0.67, "slope_cm-1_per_GPa": 3.1, "kinetic_energy_and_motion": "O 88%; stretches La–O"}, {"frequency_cm-1": 407, "symmetry": "Au", "allowed_in": "infrared", "gruneisen_parameter": 0.74, "slope_cm-1_per_GPa": 3.4, "kinetic_energy_and_motion": "O 95%; bends SiO₄ groups"}, {"frequency_cm-1": 408, "symmetry": "Ag", "allowed_in": "Raman", "gruneisen_parameter": 1.41, "slope_cm-1_per_GPa": 6.6, "kinetic_energy_and_motion": "O 88%; stretches La–O"}, {"frequency_cm-1": 414, "symmetry": "Bg", "allowed_in": "Raman", "gruneisen_parameter": 0.68, "slope_cm-1_per_GPa": 3.2, "kinetic_energy_and_motion": "O 95%; bends SiO₄ groups"}, {"frequency_cm-1": 454, "symmetry": "Bu", "allowed_in": "infrared", "gruneisen_parameter": -0.1, "slope_cm-1_per_GPa": -0.5, "kinetic_energy_and_motion": "O 96%; bends SiO₄ groups"}, {"frequency_cm-1": 457, "symmetry": "Au", "allowed_in": "infrared", "gruneisen_parameter": 0.08, "slope_cm-1_per_GPa": 0.4, "kinetic_energy_and_motion": "O 90%; bends SiO₄ groups"}, {"frequency_cm-1": 458, "symmetry": "Bg", "allowed_in": "Raman", "gruneisen_parameter": 0.45, "slope_cm-1_per_GPa": 2.3, "kinetic_energy_and_motion": "O 89%; stretches La–O"}, {"frequency_cm-1": 473, "symmetry": "Bu", "allowed_in": "infrared", "gruneisen_parameter": 0.43, "slope_cm-1_per_GPa": 2.3, "kinetic_energy_and_motion": "O 74%, Si 25%; bends SiO₄ groups"}, {"frequency_cm-1": 476, "symmetry": "Ag", "allowed_in": "Raman", "gruneisen_parameter": 0.13, "slope_cm-1_per_GPa": 0.7, "kinetic_energy_and_motion": "O 76%, Si 24%; bends SiO₄ groups"}, {"frequency_cm-1": 477, "symmetry": "Au", "allowed_in": "infrared", "gruneisen_parameter": 0.45, "slope_cm-1_per_GPa": 2.5, "kinetic_energy_and_motion": "O 77%, Si 23%; bends SiO₄ groups"}, {"frequency_cm-1": 512, "symmetry": "Au", "allowed_in": "infrared", "gruneisen_parameter": 0.3, "slope_cm-1_per_GPa": 1.7, "kinetic_energy_and_motion": "O 73%, Si 26%; bends SiO₄ groups"}, {"frequency_cm-1": 514, "symmetry": "Bu", "allowed_in": "infrared", "gruneisen_parameter": 0.04, "slope_cm-1_per_GPa": 0.2, "kinetic_energy_and_motion": "O 70%, Si 29%; bends SiO₄ groups"}, {"frequency_cm-1": 514, "symmetry": "Bg", "allowed_in": "Raman", "gruneisen_parameter": 0.4, "slope_cm-1_per_GPa": 2.3, "kinetic_energy_and_motion": "O 80%, Si 19%; bends SiO₄ groups"}, {"frequency_cm-1": 520, "symmetry": "Bg", "allowed_in": "Raman", "gruneisen_parameter": 0.05, "slope_cm-1_per_GPa": 0.3, "kinetic_energy_and_motion": "O 74%, Si 25%; bends SiO₄ groups"}, {"frequency_cm-1": 521, "symmetry": "Ag", "allowed_in": "Raman", "gruneisen_parameter": 0.3, "slope_cm-1_per_GPa": 1.8, "kinetic_energy_and_motion": "O 76%, Si 23%; bends SiO₄ groups"}, {"frequency_cm-1": 540, "symmetry": "Ag", "allowed_in": "Raman", "gruneisen_parameter": 0.0, "slope_cm-1_per_GPa": 0.0, "kinetic_energy_and_motion": "O 83%, Si 16%; bends SiO₄ groups"}, {"frequency_cm-1": 541, "symmetry": "Bu", "allowed_in": "infrared", "gruneisen_parameter": 0.39, "slope_cm-1_per_GPa": 2.4, "kinetic_energy_and_motion": "O 81%, Si 19%; bends SiO₄ groups"}, {"frequency_cm-1": 551, "symmetry": "Au", "allowed_in": "infrared", "gruneisen_parameter": 0.28, "slope_cm-1_per_GPa": 1.8, "kinetic_energy_and_motion": "O 82%, Si 16%; bends SiO₄ groups"}, {"frequency_cm-1": 552, "symmetry": "Bg", "allowed_in": "Raman", "gruneisen_parameter": 0.35, "slope_cm-1_per_GPa": 2.2, "kinetic_energy_and_motion": "O 80%, Si 20%; bends SiO₄ groups"}, {"frequency_cm-1": 837, "symmetry": "Ag", "allowed_in": "Raman", "gruneisen_parameter": 0.53, "slope_cm-1_per_GPa": 5.1, "kinetic_energy_and_motion": "O 61%, Si 39%; stretches Si–O antisymmetrically"}, {"frequency_cm-1": 841, "symmetry": "Au", "allowed_in": "infrared", "gruneisen_parameter": 0.49, "slope_cm-1_per_GPa": 4.7, "kinetic_energy_and_motion": "O 63%, Si 37%; stretches Si–O antisymmetrically"}, {"frequency_cm-1": 842, "symmetry": "Bu", "allowed_in": "infrared", "gruneisen_parameter": 0.54, "slope_cm-1_per_GPa": 5.2, "kinetic_energy_and_motion": "O 60%, Si 40%; stretches Si–O antisymmetrically"}, {"frequency_cm-1": 845, "symmetry": "Bg", "allowed_in": "Raman", "gruneisen_parameter": 0.45, "slope_cm-1_per_GPa": 4.3, "kinetic_energy_and_motion": "O 88%; stretches Si–O"}, {"frequency_cm-1": 850, "symmetry": "Bg", "allowed_in": "Raman", "gruneisen_parameter": 0.5, "slope_cm-1_per_GPa": 4.9, "kinetic_energy_and_motion": "O 70%, Si 30%; stretches Si–O antisymmetrically"}, {"frequency_cm-1": 850, "symmetry": "Bu", "allowed_in": "infrared", "gruneisen_parameter": 0.44, "slope_cm-1_per_GPa": 4.2, "kinetic_energy_and_motion": "O 99%; stretches Si–O symmetrically"}, {"frequency_cm-1": 855, "symmetry": "Au", "allowed_in": "infrared", "gruneisen_parameter": 0.49, "slope_cm-1_per_GPa": 4.7, "kinetic_energy_and_motion": "O 94%; stretches Si–O"}, {"frequency_cm-1": 858, "symmetry": "Ag", "allowed_in": "Raman", "gruneisen_parameter": 0.52, "slope_cm-1_per_GPa": 5.1, "kinetic_energy_and_motion": "O 97%; stretches Si–O symmetrically"}, {"frequency_cm-1": 884, "symmetry": "Au", "allowed_in": "infrared", "gruneisen_parameter": 0.68, "slope_cm-1_per_GPa": 6.8, "kinetic_energy_and_motion": "O 56%, Si 44%; stretches Si–O antisymmetrically"}, {"frequency_cm-1": 894, "symmetry": "Bg", "allowed_in": "Raman", "gruneisen_parameter": 0.49, "slope_cm-1_per_GPa": 5.0, "kinetic_energy_and_motion": "O 56%, Si 44%; stretches Si–O antisymmetrically"}, {"frequency_cm-1": 897, "symmetry": "Bu", "allowed_in": "infrared", "gruneisen_parameter": 0.44, "slope_cm-1_per_GPa": 4.5, "kinetic_energy_and_motion": "O 57%, Si 43%; stretches Si–O antisymmetrically"}, {"frequency_cm-1": 906, "symmetry": "Ag", "allowed_in": "Raman", "gruneisen_parameter": 0.57, "slope_cm-1_per_GPa": 5.9, "kinetic_energy_and_motion": "O 55%, Si 44%; stretches Si–O antisymmetrically"}, {"frequency_cm-1": 966, "symmetry": "Au", "allowed_in": "infrared", "gruneisen_parameter": 0.29, "slope_cm-1_per_GPa": 3.2, "kinetic_energy_and_motion": "O 56%, Si 44%; stretches Si–O antisymmetrically"}, {"frequency_cm-1": 980, "symmetry": "Bg", "allowed_in": "Raman", "gruneisen_parameter": 0.44, "slope_cm-1_per_GPa": 4.9, "kinetic_energy_and_motion": "O 57%, Si 42%; stretches Si–O antisymmetrically"}, {"frequency_cm-1": 990, "symmetry": "Ag", "allowed_in": "Raman", "gruneisen_parameter": 0.25, "slope_cm-1_per_GPa": 2.8, "kinetic_energy_and_motion": "O 55%, Si 45%; stretches Si–O antisymmetrically"}, {"frequency_cm-1": 995, "symmetry": "Bu", "allowed_in": "infrared", "gruneisen_parameter": 0.21, "slope_cm-1_per_GPa": 2.4, "kinetic_energy_and_motion": "O 56%, Si 44%; stretches Si–O antisymmetrically"}], "bulk_modulus_GPa": 88, "percent_change_of_axes_for_1_percent_of_volume": {"a": 0.14, "b": 0.96, "c": -0.01}}, "ground_state": {"method": "r²SCAN", "program": "dft", "energy_above_hull_meV_per_atom": 0, "magnetic_order": "none"}, "notes_on_the_results": {"notes": ["The lines at 152 and 157 cm⁻¹ move too unevenly on the two sides to have a single slope. Squeezing and stretching give Grüneisen parameters of 1.18 and −0.05 at 152 cm⁻¹; 1.39 and 0.21 at 157 cm⁻¹. Any other figure for such a line is the mean of the two sides', and counts as no value.", "A separate calculation of its harmonic spectrum, by frozen waves, found no imaginary mode at its own wavevectors.", "The remaining notes are on the crystal's structure and ground state.", "Learned potentials relaxed some other structures of this formula and put them higher, and DFT didn't calculate them, so one may still be lower."]}, "run_times": {"this_property": ["r²SCAN relaxation in a fixed cell, 7 runs (32 atoms, 90 k-points): from 31 s (3 steps) to 59 s (5 steps) on 16 vCPUs (AMD EPYC), summing to 4.7 min.", "r²SCAN DFPT Γ-point phonons with their ground state, 3 runs (32 atoms, 24 k-points): 88 s to 1.7 min each on 16 vCPUs (AMD EPYC), summing to 4.7 min.", "Together these used 2.5 vCPU-hours."]}}